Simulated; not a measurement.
{"formula": "SrSi2", "space_group": "I4_1/amd", "property": "Seebeck coefficient against doping and temperature", "of": {"carriers": "holes"}, "method": {"name": "Boltzmann equation at a constant relaxation time, on r²SCAN's bands with spin–orbit coupling", "program": "The DFT code and BoltzTraP2 26.3.1", "known_error": "In our tests on six undoped semimetals at 300 K, it had the wrong sign in four, and missed the measured coefficients by 9 to 177 μV/K. In later tests with the DFT code on ScAs and WSi₂, whose bands overlap by over 1 eV, it had the right signs, and missed their small coefficients by up to 7 μV/K. Our only test on a doped crystal whose bands overlap by over 0.1 eV in r²SCAN was Cu₃SbSe₄, which is really a semiconductor, and there it missed measured coefficients by up to 340 μV/K."}, "notes": ["Each mass is that of one parabolic band with as many holes and the same conductivity or Seebeck coefficient. Those are of the holes alone, and count the undoped crystal's own among them.", "The values without an axis are for grains of all orientations side by side.", "While one sign of carrier conducts, the coefficient depends on how the relaxation time changes with energy, and not on its length. The second set of values has scattering in proportion to the density of states, which in doped crystals missed measurements by more, nearly always falling short, and sometimes had the wrong sign. Among undoped semimetals it had the measured sign in CoSi, NbP, NbAs, TaAs and ScAs, but on r²SCAN's bands not in Fe₂VAl.", "Doping only moves the Fermi level in the static crystal's bands, which is crude at 10²¹ per cm³. Phonon drag and polarons are left out, and whether the crystal can be so doped or so heated isn't calculated.", "The remaining notes are on the crystal's structure and ground state.", "The measured crystal that matches it was made under high pressure, and may be only metastable at normal pressure.", "A real form can lie above another if it is made at high pressure or temperature. DFT can also misrank two forms, as r²SCAN puts rutile above anatase, and hcp Co above bcc."], "caution": "Some of these results are doubtful; see the notes after them.", "values": {"net_doping_per_cm3": [1e+18, 1e+19, 1e+20, 1e+21], "seebeck_coefficient_microvolt_per_K": {"300 K": [-1, -1, -1, 1], "600 K": [-2, -2, -2, 0], "900 K": [-3, -3, -2, -1]}, "seebeck_coefficient_with_scattering_by_density_of_states_microvolt_per_K": {"300 K": [-3, -3, -3, -3], "600 K": [-7, -7, -7, -6], "900 K": [-12, -12, -11, -9]}, "seebeck_coefficient_by_axis_microvolt_per_K": {"a": {"300 K": [-2, -2, -1, 1], "600 K": [-3, -3, -3, -1], "900 K": [-4, -4, -4, -2]}, "c": {"300 K": [0, 1, 1, 1], "600 K": [2, 2, 2, 2], "900 K": [3, 3, 3, 4]}}, "conductivity_over_relaxation_time_1e18_per_ohm_m_s": {"300 K": [270, 270, 270, 270], "600 K": [270, 270, 270, 270], "900 K": [270, 270, 270, 270]}, "conductivity_over_relaxation_time_by_axis_1e18_per_ohm_m_s": {"a": {"300 K": [320, 320, 320, 320], "600 K": [320, 320, 320, 320], "900 K": [330, 330, 330, 320]}, "c": {"300 K": [170, 170, 170, 170], "600 K": [170, 170, 170, 170], "900 K": [170, 170, 170, 170]}}, "undoped_seebeck_coefficient_microvolt_per_K": {"300 K": -1, "600 K": -2, "900 K": -3}, "undoped_seebeck_coefficient_with_scattering_by_density_of_states_microvolt_per_K": {"300 K": -3, "600 K": -7, "900 K": -12}, "undoped_seebeck_coefficient_by_axis_microvolt_per_K": {"a": {"300 K": -2, "600 K": -3, "900 K": -4}, "c": {"300 K": 0, "600 K": 2, "900 K": 3}}, "undoped_conductivity_over_relaxation_time_1e18_per_ohm_m_s": {"300 K": 270, "600 K": 270, "900 K": 270}, "undoped_conductivity_over_relaxation_time_by_axis_1e18_per_ohm_m_s": {"a": {"300 K": 320, "600 K": 320, "900 K": 330}, "c": {"300 K": 170, "600 K": 170, "900 K": 170}}, "undoped_carriers_of_each_sign_per_cm3": {"300 K": 1.7e+21, "600 K": 1.8e+21, "900 K": 1.8e+21}, "fermi_level_below_the_valence_band_top_eV": {"300 K": [0.51, 0.51, 0.51, 0.59], "600 K": [0.51, 0.51, 0.51, 0.58], "900 K": [0.5, 0.5, 0.51, 0.58]}, "conductivity_mass_in_electron_masses": {"300 K": [0.36, 0.36, 0.36, 0.39], "600 K": [0.35, 0.35, 0.36, 0.39], "900 K": [0.36, 0.36, 0.37, 0.4]}, "seebeck_mass_in_electron_masses": {"300 K": [0.81, 0.81, 0.84, 0.96], "600 K": [0.8, 0.8, 0.81, 0.87], "900 K": [0.81, 0.81, 0.82, 0.84]}, "doping_at_that_power_factor_per_cm3": {"300 K": 9e+20}, "seebeck_coefficient_at_that_power_factor_microvolt_per_K": {"300 K": 1}, "overlap_of_these_bands_eV": 0.95}, "structure": {"origin_choice": 2, "cell": {"a": 4.446, "c": 13.826}, "sites": [["Sr", "4a", 0, 0.75, 0.125], ["Si", "8e", 0, 0.25, 0.291]], "relaxed_in": "r²SCAN", "starting_structure": "a measured one from the Crystallography Open Database"}, "ground_state": {"method": "r²SCAN", "program": "dft", "energy_above_hull_meV_per_atom": 11, "magnetic_order": "none"}, "notes_on_the_results": {"notes": ["The undoped crystal's own electrons and holes change the coefficient by 10 μV/K or more up to 10²¹ per cm³ at 300 K, up to 10²¹ at 600 K and up to 10²¹ at 900 K, and the second set's often at heavier doping and lower temperature too. Those values, of which some even have their sign reversed, hang on the overlap, and on giving electrons and holes the same relaxation time. r²SCAN can close a real gap. HSE06 gives these bands no gap.", "The bands have an overlap of 0.95 eV, against an overlap of 0.85 eV without spin–orbit coupling. A narrow gap or an overlap can change much with the method, and these results with it.", "Within 0.3 eV of their top, the valence bands have maxima at a point near k = (0.19, 0.01, 0.01) (4 valleys) and at a point near k = (0.21, 0.21, 0.26) (8 valleys, 0.12 eV lower). Here k is in the reciprocal axes of the conventional cell. Valleys with a barrier of under 15 meV between them count as one.", "BoltzTraP2 interpolated the bands from 701 k-points that symmetry leaves distinct, and misses further points in and around the overlap by about 6 meV.", "If the real crystal has a gap, even HSE06 may leave it too narrow or closed, since the structure was relaxed without one, which can move the bonds that set it.", "The undoped values hang on the overlap, and the coefficient above all on the assumption that electrons and holes have the same relaxation time.", "The highest power factor is sought among the dopings of 10¹⁷ to 10²¹ per cm³ that give the coefficient the carriers' own sign, and leave the Fermi level within 0.5 eV of the overlap. At 600 and 900 K there is no such doping. At 300 K its coefficient is under 100 μV/K in size, so the carriers' own conduction of heat would leave a poor thermoelectric.", "The remaining notes are on the crystal's structure and ground state.", "The crystal lies 11 meV per atom above another structure of this formula, a measured one (COD 1542132) in space group P4_132."]}, "run_times": {"this_property": ["r²SCAN+SOC single point with band energies, 4 runs (6 atoms, 400 k-points): from 8 s (bands at 38 k-points) to 15 s (bands at 173 k-points) on 16 vCPUs (AMD EPYC), summing to 45 s.", "BoltzTraP2, band interpolation and Boltzmann transport (6 atoms, 7 bands, 701 irreducible k-points): 18 s on 4 vCPUs (AMD EPYC).", "BoltzTraP2, band interpolation and search for valleys (6 atoms, 7 bands, 701 irreducible k-points): 17 s on 4 vCPUs (AMD EPYC).", "Together these used 14 vCPU-minutes."]}}